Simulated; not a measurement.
{"formula": "Sr5O(PO4)3", "space_group": "P6_3/m", "property": "phonon spectrum", "method": {"name": "harmonic phonons by finite displacements in r²SCAN", "program": "The DFT code for the forces and phonopy 4.13 for the interpolation, with our own scripts for the force constants and sums", "known_error": "In our tests of r²SCAN on magnetic insulators, mostly with a U, the highest optical frequency at Γ, without any longitudinal shift, was typically 1% from the measured one and at worst 35% (17 crystals), and the entropy, which lacks the spins' part, up to 22% too low (4)."}, "notes": ["The force constants are from frozen waves at 4 distinct wavevectors, on a superlattice that is at least 14 Å across.", "The LO–TO splitting is from Born charges and ε∞ found by perturbation theory with PBEsol, on the crystal as relaxed in PBEsol, so the longitudinal modes and the highest frequency are less sure than the rest.", "The sums over the modes are given whether or not the crystal survives to each temperature, and leave out anharmonicity, thermal expansion and the spins' part.", "An instability between the calculated wavevectors could be missed, as could a weak one to a uniform strain.", "The Debye temperature is that of a Debye spectrum with the same mean frequency, and can lie far from the usual one, which rests on the sound waves.", "The dispersion's lines are in the reciprocal axes of the conventional cell, and run from Γ up to the wave that doubles the primitive cell. A point with * is interpolated, which is least sure for the lowest branches, and can make a real mode imaginary. At ζ = 0 the longitudinal modes have their shift for that direction. Only the lowest and the highest modes are listed, and … stands for the rest.", "The remaining notes are on the crystal's structure and ground state.", "Where the moments lie on non-metals, the gap in r²SCAN can be far narrower than a hybrid functional's.", "r²SCAN can choose the wrong magnetic order, or give one to a crystal that really has none."], "structure": {"cell": {"a": 9.789, "c": 7.291}, "sites": [["Sr", "4f", "1/3", "2/3", 0.0002], ["Sr", "6h", 0.0143, 0.2606, 0.25], ["P", "6h", 0.401, 0.3669, 0.25], ["O", "2a", 0, 0, 0.25], ["O", "6h", 0.1463, 0.6658, 0.25], ["O", "6h", 0.5388, 0.1221, 0.25], ["O", "12i", 0.0862, 0.3468, 0.5784]], "relaxed_in": "r²SCAN", "starting_structure": "a calculated one from the Alexandria database"}, "values": {"has_imaginary_modes": false, "highest_frequency_cm-1": 1099, "optical_frequencies_at_gamma_cm-1": [39, 52, 52, 67, 67, 74, 77, 77, 89, 89, 93, 93, 98, 98, 107, 107, 113, 119, 124, 126, 126, 137, 141, 141, 143, 145, 145, 147, 147, 151, 152, 161, 161, 166, 166, 167, 167, 168, 181, 187, 187, 189, 189, 190, 190, 196, 196, 197, 199, 202, 211, 215, 220, 232, 232, 232, 234, 234, 234, 238, 240, 241, 241, 242, 242, 340, 340, 342, 342, 410, 413, 413, 416, 416, 433, 433, 436, 446, 446, 451, 459, 550, 550, 551, 558, 558, 562, 562, 563, 569, 571, 571, 582, 582, 585, 587, 590, 594, 594, 940, 940, 941, 941, 942, 942, 1012, 1012, 1015, 1015, 1015, 1022, 1022, 1027, 1029, 1029, 1029, 1031, 1031, 1046, 1050, 1064, 1064, 1096], "frequencies_at_zone_boundary_cm-1": {"M": [41, 50, 51, 59, 62, 62, 73, 75, 83, 88, 88, 91, 93, 94, 94, 98, 104, 106, 107, 112, 113, 115, 117, 120, 122, 130, 130, 134, 135, 145, 148, 148, 150, 156, 157, 158, 160, 161, 167, 171, 177, 178, 186, 189, 189, 190, 199, 199, 201, 202, 203, 204, 207, 209, 209, 211, 229, 232, 235, 235, 236, 239, 242, 243, 244, 246, 254, 262, 339, 341, 344, 358, 409, 410, 413, 417, 430, 430, 433, 434, 440, 444, 454, 459, 550, 550, 551, 558, 558, 562, 564, 565, 566, 572, 576, 581, 581, 588, 589, 594, 596, 597, 940, 940, 940, 942, 943, 943, 1012, 1016, 1017, 1018, 1020, 1021, 1023, 1024, 1026, 1031, 1031, 1036, 1044, 1044, 1054, 1082, 1087, 1099], "L": [58, 58, 67, 67, 75, 75, 82, 82, 86, 86, 90, 90, 102, 102, 104, 104, 107, 107, 118, 118, 118, 118, 120, 120, 124, 124, 145, 145, 148, 148, 153, 153, 158, 158, 162, 162, 164, 164, 169, 169, 171, 171, 177, 177, 182, 182, 183, 183, 195, 195, 200, 200, 209, 209, 221, 221, 227, 227, 233, 233, 240, 240, 242, 242, 248, 248, 256, 256, 341, 341, 344, 344, 416, 416, 421, 421, 430, 430, 436, 436, 438, 438, 452, 452, 555, 555, 556, 556, 558, 558, 565, 565, 567, 567, 575, 575, 588, 588, 589, 589, 592, 592, 940, 940, 941, 941, 942, 942, 1011, 1011, 1014, 1014, 1021, 1021, 1023, 1023, 1028, 1028, 1035, 1035, 1059, 1059, 1072, 1072, 1085, 1085], "A": [60, 60, 60, 60, 68, 68, 73, 73, 73, 73, 96, 96, 96, 96, 113, 113, 114, 114, 114, 114, 125, 125, 131, 131, 131, 131, 132, 132, 150, 150, 150, 150, 152, 152, 162, 162, 165, 165, 172, 172, 172, 172, 181, 181, 181, 181, 182, 182, 194, 194, 199, 199, 199, 199, 230, 230, 230, 230, 233, 233, 235, 235, 246, 246, 246, 246, 258, 258, 341, 341, 341, 341, 416, 416, 416, 416, 433, 433, 438, 438, 438, 438, 448, 448, 555, 555, 555, 555, 563, 563, 563, 563, 564, 564, 583, 583, 588, 588, 588, 588, 589, 589, 941, 941, 941, 941, 941, 941, 1012, 1012, 1012, 1012, 1020, 1020, 1020, 1020, 1026, 1026, 1058, 1058, 1058, 1058, 1058, 1058, 1084, 1084]}, "dispersion_cm-1": {"(ζ, 0, 0)": {"ζ = 0": [0, 0, 0, 39, 52, 52, 67, 67, 74, 77, 81, 89, 89, 93, 93, 98, 98, 107, 107, 113, 119, 124, 125, "…", 1046, 1046, 1050, 1064, 1091, 1096], "ζ = 1/4*": [29, 29, 46, 48, 54, 58, 68, 75, 81, 83, 84, 85, 86, 88, 93, "…", 1048, 1054, 1070, 1092, 1097], "ζ = 1/2": [41, 50, 51, 59, 62, 62, 73, 75, 83, 88, 88, 91, 93, 94, 94, 98, "…", 1044, 1054, 1082, 1087, 1099]}, "(ζ, ζ, 0)": {"ζ = 0": [0, 0, 0, 39, 52, 52, 67, 67, 74, 77, 81, 89, 89, 93, 93, 98, 98, 107, 107, 113, 119, 124, 125, "…", 1046, 1046, 1050, 1064, 1091, 1096], "ζ = 1/3*": [42, 57, 60, 60, 64, 64, 67, 75, 75, 84, 93, 93, 94, 94, 94, 102, 103, 103, 112, 113, 113, 114, "…", 1034, 1034, 1043, 1048, 1048, 1088, 1088, 1095], "ζ = 1/2": [41, 50, 51, 59, 62, 62, 73, 75, 83, 88, 88, 91, 93, 94, 94, 98, "…", 1044, 1054, 1082, 1087, 1099]}, "(0, 0, ζ)": {"ζ = 0": [0, 0, 0, 39, 52, 52, 67, 67, 77, 77, 81, 89, 89, 93, 93, 98, 98, 107, 107, 113, 119, 125, 126, 127, "…", 1046, 1050, 1064, 1064, 1083, 1096], "ζ = 1/4*": [34, 34, 51, 65, 65, 66, 66, 68, 78, 78, 81, 87, 87, 98, 98, 108, 108, 111, 111, 116, 117, 127, 129, "…", 1046, 1059, 1063, 1063, 1085, 1089], "ζ = 1/2": [60, 60, 60, 60, 68, 68, 73, 73, 73, 73, 96, 96, 96, 96, 113, 113, 114, 114, 114, 114, 125, 125, 131, 131, 131, 131, 132, 132, 150, 150, 150, 150, 152, 152, 162, 162, 165, 165, 172, 172, 172, 172, 181, 181, 181, 181, "…", 1020, 1020, 1020, 1020, 1026, 1026, 1058, 1058, 1058, 1058, 1058, 1058, 1084, 1084]}}, "density_of_states": {"bin_width_cm-1": 100, "percent_of_modes": [12, 28, 14, 3, 10, 14, 0, 0, 0, 5, 14]}, "mean_frequency_cm-1": 411, "mean_frequency_by_element_cm-1": {"Sr": 138, "P": 640, "O": 463}, "debye_temperature_of_the_mean_frequency_K": 788, "widest_gap_cm-1": 342, "branch_groups": [{"branches": 68, "range_cm-1": [0, 287], "kinetic_energy_percent": {"O": 48, "Sr": 43}}, {"branches": 4, "range_cm-1": [339, 358], "kinetic_energy_percent": {"O": 89}}, {"branches": 12, "range_cm-1": [409, 460], "kinetic_energy_percent": {"O": 99}}, {"branches": 18, "range_cm-1": [550, 597], "kinetic_energy_percent": {"O": 77, "P": 23}}, {"branches": 6, "range_cm-1": [939, 943], "kinetic_energy_percent": {"O": 99}}, {"branches": 18, "range_cm-1": [1009, 1099], "kinetic_energy_percent": {"O": 57, "P": 43}}], "zero_point_energy_meV_per_atom": 76.4, "vibrational_free_energy_meV_per_atom": {"50 K": 76, "100 K": 74, "200 K": 63, "298 K": 44, "600 K": -47, "1000 K": -221}, "vibrational_entropy_J_per_K_mol_atoms": {"50 K": 1.9, "100 K": 6.5, "200 K": 14.9, "298 K": 21.4, "600 K": 35.6, "1000 K": 47.4}, "isochoric_heat_capacity_J_per_K_mol_atoms": {"50 K": 4.1, "100 K": 9.3, "200 K": 14.8, "298 K": 17.9, "600 K": 22.2, "1000 K": 23.8}, "isochoric_specific_heat_at_298_K_J_per_g_K": 0.509, "mean_on_site_force_constant_N_per_m": {"Sr": 120, "P": 1010, "O": 297}, "rms_displacement_along_one_axis_at_298_K_Å": {"Sr": 0.09, "P": 0.074, "O": 0.118}, "rms_displacement_along_one_axis_at_0_K_Å": {"Sr": 0.041, "P": 0.041, "O": 0.064}, "rms_displacement_by_axis_at_298_K_Å": {"Sr": {"c": 0.081, "perpendicular to c": 0.094}, "P": {"c": 0.072, "perpendicular to c": 0.075}, "O": {"c": 0.127, "perpendicular to c": 0.112}}}, "ground_state": {"method": "r²SCAN", "program": "dft", "energy_above_hull_meV_per_atom": 23, "magnetic_order": "antiferromagnetic"}, "notes_on_the_results": {"notes": ["The optical frequencies at Γ are without the shift of the longitudinal modes, which takes none above the highest.", "The zone's boundary is listed only where a wave doubles the cell. The softest mode there has 68% of its kinetic energy on O and 30% on Sr. O moves furthest.", "The forces are those of its calculated antiferromagnetic order at 0 K."]}, "run_times": {"this_property": ["r²SCAN single point, 108 runs (spin-polarised): from 49 s (42 atoms, 72 k-points) to 5.0 min (84 atoms, 36 k-points) on 16 vCPUs, summing to 5.7 h.", "PBEsol single point, 2 runs (42 atoms, spin-polarised): 18 s (36 k-points) and 29 s (80 k-points) on 16 vCPUs (AMD EPYC).", "PBEsol relaxation (42 atoms, 36 k-points, spin-polarised, 6 steps): 33 s on 16 vCPUs (AMD EPYC).", "PBEsol single point with band energies, 2 runs (42 atoms, 80 k-points, spin-polarised): 24 s (bands at 3 k-points) and 59 s (bands at 41 k-points) on 16 vCPUs (AMD EPYC).", "PBEsol DFPT permittivity and Born charges with their ground state (42 atoms, 80 k-points, further k-points of its own for the field's response, spin-polarised): 2.2 min on 16 vCPUs (AMD EPYC).", "phonopy, phonon spectrum and thermal properties from given force constants (42 atoms): 26 s on 4 vCPUs (Intel Xeon).", "phonopy, phonon density of states from given force constants (42 atoms): 8 s on 4 vCPUs (Intel Xeon).", "phonopy, phonon dispersion from given force constants (42 atoms): 2 s on 4 vCPUs (Intel Xeon).", "Together these used 92 vCPU-hours."]}}